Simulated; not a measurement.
{"formula": "KPu(AsO4)2", "space_group": "C2/m", "property": "refractive index and optical absorption", "method": {"name": "r²SCAN by independent particles, moved to HSE06's gap, without excitons, local fields, phonons or spin–orbit coupling", "program": "dft", "known_error": "We have no test on magnets, and in our tests on 54 other crystals with direct gaps over 1.2 eV, it missed the refractive index measured below the gap by 3% on average."}, "notes": ["Spin–orbit coupling, which is left out, splits a partly filled f shell, and may change the gap and this spectrum markedly.", "The onsets share the error of HSE06's gap. We have no test on such magnets, and in our tests on four magnetic dioxides of actinides HSE06 missed the measured gap by 0.3 eV on average.", "The remaining notes are on the crystal's structure and ground state.", "A partly filled 5f shell has several states in r²SCAN, and a calculation can end in one that is up to 0.1 eV per atom above the lowest, with another gap and another ranking of the magnetic orders. An order of the 5f electrons can distort a crystal far more here than it really does: in our tests it strained a cubic one by 3.5%.", "r²SCAN puts the filled 5f levels of plutonium too high and the empty ones too low, so the real gap may be much wider than r²SCAN's, as it was by 1.5 to 2 eV in our tests of three dioxides.", "r²SCAN can choose the wrong magnetic order, or give one to a crystal that really has none."], "caution": "Some of these results are doubtful; see the notes after them.", "structure": {"cell": {"a": 9.526, "b": 5.602, "c": 8.387, "beta": 92.07}, "sites": [["K", "2a", 0, 0, 0], ["Pu", "2c", 0, 0, 0.5], ["As", "4i", 0.3151, 0, 0.2731], ["O", "4i", 0.137, 0, 0.3008], ["O", "4i", 0.3505, 0, 0.0848], ["O", "8j", 0.1237, 0.258, 0.6221]], "relaxed_in": "r²SCAN", "starting_structure": "a calculated one from the Alexandria database"}, "values": {"refractive_index_at_long_wavelengths": 1.84, "electronic_permittivity": 3.39, "refractive_index_at_589_nm": 1.98, "refractive_index_at_589_nm_by_polarisation": {"along b": 1.96, "at 34° from a": 1.98, "at 32° from c": 2.0}, "birefringence_at_long_wavelengths": 0.052, "birefringence_at_589_nm": 0.039, "abbe_number": null, "onset_of_direct_absorption_at_1_per_μm_eV": 2.4, "onset_above_band_gap_eV": 0.12, "onset_of_direct_absorption_at_10_per_μm_eV": 2.77, "direct_absorption_at_589_nm_per_μm": 0, "efficiency_of_an_ideal_solar_cell_0.5_μm_thick_by_direct_absorption_percent": 13.4}, "ground_state": {"method": "r²SCAN", "program": "dft", "energy_above_hull_meV_per_atom": 89, "magnetic_order": "ferromagnetic", "kind_of_order_is_decided_in_this_method": false}, "notes_on_the_results": {"notes": ["Every transition is moved up by 1.26 eV, which makes the least direct gap 2.28 eV, as in HSE06. That is also its band gap.", "The transition across r²SCAN's least direct gap, at Γ, is forbidden or nearly so: its Kane energy 2|p|²/m is under 0.01 eV. No transition at that point up to 3.0 eV higher has a mean Kane energy of 1 eV.", "Some polarisation reaches 1 per μm at 2.35 eV, and at 2.59 eV all of them do, a spread of 0.23 eV. The first polarisation lies at 36° from a and the last at 14° from c, 38° apart. In between, the strongest absorption falls back to 1.1 per μm, at 2.51 eV.", "Up to 9 eV, the mean ε₂, smoothed by 0.1 eV, has 5 peaks, of which the lowest in energy and the most prominent are 1.5 at 2.9 eV, 2.1 at 3.7 eV, 2.1 at 4.7 eV and 1.7 at 6.0 eV.", "The mean index rises by 0.2823 from 656 to 486 nm, for an Abbe number of 3.5, which doesn't count, since the crystal absorbs at or near those wavelengths.", "Sunlight (AM1.5G) offers 9.3 mA/cm² above the band gap of 2.28 eV, of which a film 500 nm thick on a mirror, with no reflection at its front, absorbs 7.4. With only the radiative loss of a perfect absorber with that gap, a film's efficiency would be 13.4%. That is as uncertain as the absorption near the edge.", "The shift exceeds the gap that it corrects, so the strength of the absorption near the edge is uncertain. Where that absorption is strong, the index is uncertain too, even at long wavelengths. In a magnet one shift for all transitions is crude, and those within an ion's own shell, which colour many such crystals, are missing. With Pu, spin–orbit coupling could lower the edge by anything from almost nothing to about 1.2 eV, and no value from this spectrum is corrected for that. If p, d or f levels of Pu form a band edge, spin–orbit coupling mixes them, which can brighten a weak or forbidden transition, though not one that parity forbids, and can shrink the spread between polarisations. r²SCAN misplaces the f levels of Pu, so the transitions from or to them are unreliable.", "The remaining notes are on the crystal's structure and ground state.", "The crystal's relaxation began in space group P-3m1 with 12 atoms in the primitive cell, and didn't keep that symmetry.", "The ground state's moments on plutonium are the spins alone, without the orbital moments that spin–orbit coupling brings. The real moments on plutonium, and their order, may be quite different, or they may vanish.", "The magnetic order is undecided, since an order that lay near or below parallel spins in rougher runs has no final run on this structure."]}, "run_times": {"this_property": ["HSE06 single point with band energies, 2 runs (12 atoms, 36 k-points, bands at 5 k-points, spin-polarised): 4.1 to 5.6 min each on 16 vCPUs (Intel Xeon).", "PBEsol+U single point, 2 runs (12 atoms, 18 k-points, spin-polarised): 13 to 14 s each on 4 vCPUs (Intel Xeon).", "PBEsol+U search for the lowest filling of the orbitals (12 atoms, 18 k-points, spin-polarised, light settings): 42 s on 4 vCPUs (Intel Xeon).", "r²SCAN single point with independent-particle optics, 2 runs (12 atoms, 180 k-points, spin-polarised): 54 s (1 k-point for the optics, 29 empty bands) and 5.2 min (57 empty bands, k·p interpolation between the k-points) on 16 vCPUs (Intel Xeon).", "Together these used 4.3 vCPU-hours."]}}